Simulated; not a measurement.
{"title": "Selective deposition: binding and first reactions of SiMe₃(NHSiMe₃) [hexamethyldisilazane] on methylated amorphous SiO₂ (a model of SiOCH), with 2.8 Si–CH₃ and 1.4 OH per nm²", "notation": "A star marks what is bound to the surface. Me is methyl, NHSiMe₃ is trimethylsilylamido and hmds is bis(trimethylsilyl)amido.", "series": [{"series": "Selective deposition: SiMe₃(NHSiMe₃) [hexamethyldisilazane] on each surface", "what_changes": "the surface"}, {"series": "Selective deposition: each inhibitor on methylated amorphous SiO₂ (a model of SiOCH), with 2.8 Si–CH₃ and 1.4 OH per nm²", "what_changes": "the inhibitor"}], "method": {"slab": "The slab was cut from a glass that the learned potential PET-MAD-S 1.6 quenched from the melt, and that r²SCAN+rVV10 relaxed to zero stress. Its lower part is held, and the cut bonds there are capped with H or OH. That potential chose which silanols to condense, and CH₃ then took the place of four of the six OH that were left. One OH lies in the open, and the other is sheltered, on a Si that also bears a CH₃. r²SCAN+rVV10 relaxed that, and found none of a learned potential's annealed forms lower. For this record DFT relaxed all but the 34 held atoms of the slab's 109 (Si₂₉C₄H₂₀O₅₆), in a periodic cell of 12.05 by 12.04 Å at 91° (1.45 nm²) that is 32.5 Å high.", "dft": "Plane-wave PAW DFT, with a cutoff of 540 eV (around which the plane waves fade out), the Γ point alone, Gaussian smearing of 0.01 eV and a dipole correction. Each gas is one molecule in a box, at the same cutoff. Structures were converged on r²SCAN+rVV10's own forces, to 0.03 eV/Å unless a doubt says otherwise, by our optimiser, in which a learned potential only chooses the next point. Each energy is then a single point with a search for lower electronic states, magnetic ones included. The values in HSE06-D3(BJ), optB88-vdW, rev-vdW-DF2 and ωB97M-V are such single points on r²SCAN+rVV10's structures, and not those methods' own minima or saddles.", "search_for_poses": "Poses of the whole molecule were proposed by the learned potential PET-MAD-S 1.6.0 and another learned potential, from 240 starts and by brief heating. DFT relaxed 6 of the lowest. The bound state is the lowest that stayed whole, of those and of the reactions' own starts, and a lower one may exist.", "search_for_reactions": "The sorts of reaction were chosen by rule, from the molecule's groups and the face's sites. Each was searched with the potential PET-MAD (PET-MAD-S 1.6, learned from r²SCAN without spin), with D3(BJ) added, from many docked starts at a few sites of each kind and from the lowest poses, by climbing from half-made bonds and by driving them. A second search with a learned potential proposed further paths. DFT followed the likeliest paths of the likeliest sorts, going by their tops and by how firmly their products are held. A product is its own path's, and a lower one may lie at another site. A saddle has a negative curvature in DFT, and was followed down on both sides. No barrier was searched for between the gas, the bound state and a path's own start. A lower path, or another reaction altogether, may exist.", "warnings": "The optimiser's points go through the program's interface for dynamics, which can warn of a trajectory's energy whenever the search jumps to an unrelated structure. A real change of electronic state at a given structure shows against its single point, and is then listed as a doubt.", "states": "All of these are r²SCAN+rVV10's, unless a key names another method. An atom's number is its place in the cell, and a bonded neighbour is any atom within about 1.3 times the sum of the covalent radii, which at a saddle can be a mere contact. Energies count from the surface before the step, with any arriving gas far away. An imaginary wavenumber is from DFT's curvature along a direction that the optimiser's model gave, so its size is a lower limit. A slab's gap and edges are those of the whole thin slab at its k-points, surface states and underside included, so they aren't the material's own. Where a molecule has no bound empty level, its LUMO is a state of its box. The dipole is the whole cell's, and is positive where its positive end is on top. Lists of vibrations hold the other atoms still, and so can give a smaller imaginary one. Positions are those of the molecule and the atoms that hold it, with the vacuum along +z."}, "known_errors": ["This method's transition states missed our check against measurements: r²SCAN+rVV10 put 18 of 19, mostly of small molecules on silicon and metals, lower against the gas than experiments do, and was off by 0.38 eV on average (76% of their mean size, or 3.7 decades in a rate at 250 °C), and rev-vdW-DF2 by 0.30 eV (59%). A second check judged r²SCAN+rVV10's mean errors by pass marks that we fixed beforehand. Its measurements are mostly of small molecules, and its desorptions mostly of weakly bound ones, near 200 K. The 55 free-energy barriers to desorption from metals were 22% off, mostly too high, which passes, but is no better than guessing one value for all (rev-vdW-DF2 was 30% off, mostly too low, and misses). Without Au and Ag r²SCAN+rVV10's error is 32%, which would miss. The 31 on bare oxides and graphite were 18% off, which passes (rev-vdW-DF2 was 29% off, and misses). The 20 prefactors of desorption were 1.5 decades off, mostly too high, which only just passes, but is no better than guessing one value for all. The 16 free-energy barriers to a first reaction on metals were 26% off, mostly too low, which misses (rev-vdW-DF2 was 26% off, mostly too low, and misses). The 14 free-energy barriers to a layer's decomposition on metals were 51% off, mostly too high, which misses, and is no better than guessing one value for all (rev-vdW-DF2 was 50% off, and misses). The worst was four times too high, in a perfect layer that left its fragments no free site, and 3 more layers gave no value. The 10 chances that a precursor reacts at a collision were 4.2 decades off, too high in 8, which misses, and is no better than guessing one value for all (rev-vdW-DF2 was 4.0 decades off, too high in 8, and misses). About half of those references are our estimates from the dose that saturates a face, whereas the calculation is for its best site. The 12 chances that H₂ or CH₄ reacts at a collision with a metal were 1.6 decades off, too high in 12, which passes (rev-vdW-DF2 was 1.0 decades off, too high in 10, and passes). The 43 full layers' densities were 27% off, which misses. On metals the outcome was right for 42 of 43 molecules that react on heating, and 18 of 27 that leave whole, which misses. Another 5 of its slowest cases hadn't ended. No rate was checked for a precursor of Mo, Ru or Hf, on a native oxide, or for any precursor on a layer.", "In r²SCAN+rVV10, 39 bound states moved by 0.02 eV on average (1% of the binding), and by 0.2 eV at most. The tops of 34 fastest reactions moved by 0.11 eV (11% of the barrier): four were lower by 0.1 to 0.5 eV, and three were higher, the worst by 0.8 and 1.2 eV. Once a slower reaction's top fell by 0.5 eV, which made it the fastest. Both searches share their potentials and their rules for sites, so they can miss the same path.", "Outside the rates, energies are electronic ones, extrapolated to no smearing, with no zero-point, thermal or entropy terms and no spin–orbit coupling. They hold for this slab and coverage, and the slab's size wasn't varied for this case.", "The face is one ideal slab, without steps, defects or impurities other than any that its description names, and it carries one such molecule in each cell.", "These are calculated steps on ideal slabs, and no forecast of whether or where a film grows, even where the methods agree. A rule that we built on such steps called 22 of 50 published cases of selective deposition rightly (44%), where always saying “no selectivity” gets 25.", "The SiOCH slab may not be in its lowest form. "], "doubts": ["This is one patch of 1.5 nm² of one glass, whose sites differ from each other and from other patches'. It has strained small rings, and hollows about 5 Å deep. Its methyls are all on top, where a real low-k film also has them inside, and often pores."], "binding": {"value": {"quantity": "adsorption energy, which is negative where it binds. With its sign turned it's the barrier to desorption, if none lies in the way of adsorption", "eV": {"r²SCAN+rVV10": -0.98, "HSE06-D3(BJ)": -1.14, "optB88-vdW": -1.25, "rev-vdW-DF2": -0.95, "ωB97M-V": -1.0}, "agreement": "The slab's 5 methods with dispersion agree on the sign, and span 0.30 eV, or 31% of r²SCAN+rVV10's value."}, "relaxed_poses_above_the_lowest_in_r²SCAN+rVV10_eV": "0.00, 0.07, 0.29, 0.33, 0.35, 0.35. These are the relaxations' own energies, before any search for a lower magnetic state.", "held_by": "1 hydrogen bond between its N and the face's H", "shortest_distances_Å": {"its N to the face's H": 1.75}, "states": {"the surface alone": {"bonded_neighbours_Å": {"H107": "O106 0.96"}, "bader_charges_e": {"H107": 0.61}, "gap_eV": {"r²SCAN+rVV10": 6.29, "HSE06-D3(BJ)": 7.33}, "band_edges_from_the_vacuum_eV": {"r²SCAN+rVV10": {"highest_filled": -7.73, "lowest_empty": -1.43}, "HSE06-D3(BJ)": {"highest_filled": -8.57, "lowest_empty": -1.24}}, "dipole_e_Å": -0.13}, "the free molecule": {"bonded_neighbours_Å": {"Si110": "N127 1.73, C115 1.87, C119 1.87, C111 1.87", "N127": "H137 1.01, Si110 1.73, Si124 1.73"}, "bader_charges_e": {"Si110": 3.02, "N127": -1.99}, "homo_lumo_gap_eV": {"r²SCAN+rVV10": 5.46, "HSE06-D3(BJ)": 5.78}}, "the bound molecule": {"bonded_neighbours_Å": {"H107": "O106 1.00", "Si110": "N127 1.76, C115 1.86, C119 1.87, C111 1.87", "N127": "H137 1.02, Si110 1.76, Si124 1.76"}, "bader_charges_e": {"H107": 0.64, "Si110": 3.01, "N127": -1.95, "sum over the atoms from the gas": 0.07}, "gap_eV": {"r²SCAN+rVV10": 4.9, "HSE06-D3(BJ)": 5.74}, "dipole_e_Å": -0.02}}, "vibrations": {"method": "r²SCAN+rVV10, harmonic, with imaginary wavenumbers written as negative", "moving_atoms": "C6H20NSi2", "zero_point_energy_less_the_reactants_eV": 0.06, "wavenumbers_per_cm": [3454, 3122, 3113, 3111, 3110, 3110, 3098, 3096, 3095, 3093, 3092, 3089, 3085, 3022, 3019, 3017, 3015, 3013, 3010, 2932, 1470, 1464, 1457, 1454, 1452, 1450, 1445, 1443, 1441, 1439, 1437, 1436, 1278, 1274, 1268, 1267, 1267, 1263, 1182, 1085, 925, 887, 867, 861, 859, 844, 836, 814, 790, 771, 750, 744, 695, 692, 688, 684, 674, 668, 665, 620, 610, 549, 344, 331, 257, 251, 241, 234, 218, 213, 205, 195, 187, 172, 171, 169, 164, 134, 125, 106, 73, 68, 51, 49, 41, 37, 17]}, "positions_Å": "O106 10.91 13.03 15.91; H107 11.72 12.54 16.22; Si110 14.11 13.28 17.28; C111 15.72 12.83 18.13; H112 16.30 12.15 17.51; H113 16.32 13.73 18.31; H114 15.55 12.35 19.10; C115 14.49 14.06 15.63; H116 15.12 13.43 15.01; H117 15.02 15.00 15.77; H118 13.57 14.28 15.08; C119 13.13 14.49 18.31; H120 13.06 14.21 19.36; H121 12.12 14.60 17.91; H122 13.62 15.46 18.26; C123 10.79 10.12 17.54; Si124 12.45 10.72 18.16; C125 13.61 9.28 18.40; C126 12.19 11.59 19.79; N127 13.13 11.84 16.98; H128 10.07 10.95 17.51; H129 10.39 9.35 18.20; H130 10.85 9.69 16.54; H131 13.79 8.74 17.47; H132 14.58 9.62 18.78; H133 13.20 8.56 19.12; H134 11.75 10.88 20.50; H135 11.50 12.43 19.70; H136 13.12 11.95 20.23; H137 13.53 11.30 16.21"}, "reactions": [{"sort": "exchange of its NHSiMe₃ with the face's O–H", "equation": "O–H* + SiMe₃(NHSiMe₃) → O–SiMe₃* + SiMe₃(NH₂)", "reacting_bonds": {"where_the_path's_search_began": "at an OH bonded to one Si, with that group's own hydrogen", "bonds_to_form": ["H107–N127", "Si110–O106"], "bonds_to_break": ["O106–H107"], "bonds_free_to_break_or_stay": ["Si110–N127"]}, "outcome": "One saddle was found on the path.", "values": [{"quantity": "barrier, from the bound molecule to the highest saddle", "eV": {"r²SCAN+rVV10": 0.82, "HSE06-D3(BJ)": 0.84, "optB88-vdW": 0.74, "rev-vdW-DF2": 0.75, "ωB97M-V": 0.78}, "agreement": "The slab's 5 methods with dispersion span 0.10 eV, or 12% of r²SCAN+rVV10's value."}, {"quantity": "energy of the highest saddle, from the reactants apart", "eV": {"r²SCAN+rVV10": -0.16, "HSE06-D3(BJ)": -0.29, "optB88-vdW": -0.51, "rev-vdW-DF2": -0.2, "ωB97M-V": -0.22}, "agreement": "The slab's 5 methods with dispersion agree on the sign, and span 0.35 eV, or 219% of r²SCAN+rVV10's value."}, {"quantity": "reaction energy with all the products on the surface, from the reactants apart", "eV": {"r²SCAN+rVV10": -1.26, "HSE06-D3(BJ)": -1.43, "optB88-vdW": -1.51, "rev-vdW-DF2": -1.17, "ωB97M-V": -1.34}, "agreement": "The slab's 5 methods with dispersion agree on the sign, and span 0.34 eV, or 27% of r²SCAN+rVV10's value."}, {"quantity": "reaction energy with the by-product in the gas, from the reactants apart", "eV": {"r²SCAN+rVV10": -0.82, "HSE06-D3(BJ)": -0.88, "optB88-vdW": -0.92, "rev-vdW-DF2": -0.8, "ωB97M-V": -0.84}, "agreement": "The slab's 5 methods with dispersion agree on the sign, and span 0.12 eV, or 15% of r²SCAN+rVV10's value."}, {"quantity": "desorption energy of the by-product, which includes the surface's relaxation afterwards, with no barrier searched for", "eV": {"r²SCAN+rVV10": 0.44, "HSE06-D3(BJ)": 0.55, "optB88-vdW": 0.6, "rev-vdW-DF2": 0.37, "ωB97M-V": 0.5}, "agreement": "The slab's 5 methods with dispersion agree on the sign, and span 0.23 eV, or 52% of r²SCAN+rVV10's value."}], "notes": ["Where two minima follow each other on the path, the saddle between them wasn't located. They can differ in conformation or in bonding."], "states": [{"state": "the path's start", "is": "a minimum", "energy_eV": -0.9, "lengths_Å": {"H107–N127": 1.77, "Si110–O106": 3.44, "O106–H107": 0.99, "Si110–N127": 1.77}, "bonded_neighbours_Å": {"O106": "H107 0.99, Si71 1.59", "H107": "O106 0.99", "Si110": "N127 1.77, C115 1.86, C111 1.87, C119 1.87", "N127": "H137 1.02, Si124 1.76, Si110 1.77"}, "bader_charges_e": {"O106": -1.52, "H107": 0.64, "Si110": 3.01, "N127": -1.95, "sum over the atoms from the gas": 0.07}, "gap_eV": {"r²SCAN+rVV10": 4.98, "HSE06-D3(BJ)": 5.82}, "dipole_e_Å": 0.01}, {"state": "the saddle", "is": "a saddle", "energy_eV": -0.16, "lengths_Å": {"H107–N127": 1.04, "Si110–O106": 2.25, "O106–H107": 1.72, "Si110–N127": 1.89}, "angles_deg": {"O106–H107–N127": 124, "Si110–N127–H107": 95, "H107–O106–Si110": 67, "N127–Si110–O106": 72}, "imaginary_wavenumber_per_cm": 112, "bonded_neighbours_Å": {"O106": "Si71 1.56, Si110 2.25", "H107": "N127 1.04", "Si110": "C115 1.87, C111 1.87, C119 1.90, N127 1.89, O106 2.25", "N127": "H137 1.02, H107 1.04, Si124 1.83, Si110 1.89"}, "bader_charges_e": {"O106": -1.61, "H107": 0.49, "Si110": 2.99, "N127": -1.72}, "gap_eV": {"r²SCAN+rVV10": 5.06, "HSE06-D3(BJ)": 5.92}, "dipole_e_Å": 0.14}, {"state": "intermediate 1", "is": "a minimum", "energy_eV": -0.28, "lengths_Å": {"H107–N127": 1.02, "Si110–O106": 1.83, "O106–H107": 2.16, "Si110–N127": 2.02}}, {"state": "the path's end", "is": "a minimum", "energy_eV": -1.26, "lengths_Å": {"H107–N127": 1.01, "Si110–O106": 1.67, "O106–H107": 2.6, "Si110–N127": 3.55}, "bonded_neighbours_Å": {"O106": "Si71 1.60, Si110 1.67", "H107": "N127 1.01", "Si110": "O106 1.67, C119 1.86, C111 1.86, C115 1.87", "N127": "H107 1.01, H137 1.01, Si124 1.72"}, "bader_charges_e": {"O106": -1.69, "H107": 0.39, "Si110": 3.06, "N127": -1.56}, "gap_eV": {"r²SCAN+rVV10": 4.34, "HSE06-D3(BJ)": 5.26}, "dipole_e_Å": -0.09}, {"state": "the surface after the step", "is": "a minimum", "lengths_Å": {"Si110–O106": 1.66}, "bonded_neighbours_Å": {"O106": "Si71 1.60, Si110 1.66", "Si110": "O106 1.66, C119 1.86, C111 1.86, C115 1.86"}, "bader_charges_e": {"O106": -1.69, "Si110": 3.06}, "gap_eV": {"r²SCAN+rVV10": 5.85, "HSE06-D3(BJ)": 6.72}, "band_edges_from_the_vacuum_eV": {"r²SCAN+rVV10": {"highest_filled": -7.04, "lowest_empty": -1.2}, "HSE06-D3(BJ)": {"highest_filled": -7.72, "lowest_empty": -1.0}}, "dipole_e_Å": 0.04}, {"state": "the leaving gas", "is": "a molecule of SiC₃H₁₁N", "lengths_Å": {"H107–N127": 1.01}, "bonded_neighbours_Å": {"H107": "N127 1.01", "N127": "H107 1.01, H137 1.01, Si124 1.73"}, "bader_charges_e": {"H107": 0.37, "N127": -1.55}, "homo_lumo_gap_eV": {"r²SCAN+rVV10": 5.62, "HSE06-D3(BJ)": 6.0}}], "vibrations_at_its_top": {"method": "r²SCAN+rVV10, harmonic, with imaginary wavenumbers written as negative", "moving_atoms": "C6H20NOSi2", "zero_point_energy_less_the_reactants_eV": 0.11, "wavenumbers_per_cm": [3436, 3137, 3127, 3120, 3116, 3116, 3105, 3104, 3102, 3099, 3091, 3079, 3073, 3069, 3024, 3024, 3024, 3023, 3017, 2996, 1554, 1465, 1460, 1457, 1454, 1450, 1449, 1446, 1443, 1440, 1435, 1433, 1431, 1284, 1279, 1276, 1274, 1267, 1264, 1095, 1079, 921, 881, 876, 855, 850, 844, 825, 804, 785, 761, 737, 718, 707, 701, 698, 688, 677, 668, 648, 624, 607, 516, 353, 337, 305, 271, 256, 251, 247, 232, 225, 223, 205, 191, 182, 171, 163, 157, 145, 134, 126, 118, 96, 76, 63, 42, 35, 28, -118]}, "positions_Å": {"the saddle": "Si71 10.39 0.72 14.57; O106 11.31 0.88 15.82; H107 13.01 0.63 15.86; Si110 12.00 0.01 17.77; C111 11.08 1.48 18.45; H112 11.31 2.40 17.90; H113 10.01 1.30 18.29; H114 11.25 1.64 19.51; C115 11.04 -1.50 17.23; H116 11.43 -1.92 16.30; H117 10.00 -1.22 17.02; H118 11.06 -2.29 17.98; C119 12.96 -0.65 19.28; H120 13.60 0.10 19.76; H121 13.59 -1.51 19.04; H122 12.25 -0.98 20.04; C123 16.23 0.59 17.88; Si124 14.85 1.56 17.11; C125 15.29 2.34 15.49; C126 14.17 2.84 18.28; N127 13.54 0.34 16.71; H128 15.91 0.10 18.80; H129 17.06 1.26 18.13; H130 16.61 -0.16 17.19; H131 15.74 1.63 14.80; H132 14.41 2.77 15.01; H133 16.01 3.15 15.63; H134 14.99 3.52 18.53; H135 13.80 2.41 19.21; H136 13.38 3.43 17.82; H137 13.98 -0.56 16.52", "the surface after the step": "Si71 10.34 0.70 14.49; O106 11.27 0.87 15.78; Si110 11.57 0.26 17.29; C111 10.88 1.48 18.51; H112 11.33 2.47 18.38; H113 9.80 1.59 18.38; H114 11.06 1.17 19.54; C115 10.73 -1.39 17.44; H116 11.08 -2.10 16.69; H117 9.64 -1.29 17.33; H118 10.91 -1.84 18.42; C119 13.41 0.11 17.46; H120 13.90 1.06 17.26; H121 13.82 -0.63 16.76; H122 13.69 -0.20 18.47"}}, {"sort": "scission of its N–H bond", "equation": "SiMe₃(NHSiMe₃) → hmds* + H*, by N–H scission, opening one of the face's Si–O bonds", "reacting_bonds": {"where_the_path's_search_began": "with the molecule's H brought to an O atom bonded to two Si, and its N to a Si atom bonded to four O, across the bond between those", "bonds_to_form": ["H137–O80", "N127–Si75"], "bonds_to_break": ["N127–H137", "O80–Si75"]}, "outcome": "Two saddles were found on the path.", "doubts": ["Some of these results are doubtful; see the notes after them."], "values": [{"quantity": "barrier, from the bound molecule to the highest saddle", "eV": {"r²SCAN+rVV10": 2.02, "HSE06-D3(BJ)": 2.04, "optB88-vdW": 2.06, "rev-vdW-DF2": 2.04, "ωB97M-V": 1.97}, "agreement": "The slab's 5 methods with dispersion span 0.09 eV, or 4% of r²SCAN+rVV10's value."}, {"quantity": "energy of the highest saddle, from the reactants apart", "eV": {"r²SCAN+rVV10": 1.05, "HSE06-D3(BJ)": 0.9, "optB88-vdW": 0.81, "rev-vdW-DF2": 1.09, "ωB97M-V": 0.97}, "agreement": "The slab's 5 methods with dispersion agree on the sign, and span 0.28 eV, or 27% of r²SCAN+rVV10's value."}, {"quantity": "reaction energy with all the products on the surface, from the reactants apart", "eV": {"r²SCAN+rVV10": 1.0, "HSE06-D3(BJ)": 0.86, "optB88-vdW": 0.78, "rev-vdW-DF2": 1.06, "ωB97M-V": 0.91}, "agreement": "The slab's 5 methods with dispersion agree on the sign, and span 0.28 eV, or 28% of r²SCAN+rVV10's value."}], "notes": ["Where two minima follow each other on the path, the saddle between them wasn't located. They can differ in conformation or in bonding."], "states": [{"state": "saddle 2", "is": "a saddle", "energy_eV": 1.05, "lengths_Å": {"H137–O80": 0.99, "N127–Si75": 1.74, "N127–H137": 1.59, "O80–Si75": 3.01}, "angles_deg": {"N127–H137–O80": 169, "Si75–O80–H137": 41, "H137–N127–Si75": 90, "O80–Si75–N127": 58}, "imaginary_wavenumber_per_cm": 57, "bonded_neighbours_Å": {"Si75": "O73 1.59, O89 1.64, O64 1.65, N127 1.74", "O80": "H137 0.99, Si79 1.60", "N127": "Si75 1.74, Si124 1.79, Si110 1.79", "H137": "O80 0.99"}, "bader_charges_e": {"Si75": 3.31, "O80": -1.53, "N127": -2.36, "H137": 0.64, "sum over the atoms from the gas": -0.06}, "gap_eV": {"r²SCAN+rVV10": 5.2, "HSE06-D3(BJ)": 6.06}, "dipole_e_Å": 0.06}, {"state": "the path's end", "is": "a minimum", "energy_eV": 1.0, "lengths_Å": {"H137–O80": 0.98, "N127–Si75": 1.73, "N127–H137": 1.66, "O80–Si75": 3.09}, "bonded_neighbours_Å": {"Si75": "O73 1.59, O89 1.64, O64 1.65, N127 1.73", "O80": "H137 0.98, Si79 1.61", "N127": "Si75 1.73, Si124 1.78, Si110 1.80", "H137": "O80 0.98"}, "bader_charges_e": {"Si75": 3.31, "O80": -1.51, "N127": -2.36, "H137": 0.63, "sum over the atoms from the gas": -0.07}, "gap_eV": {"r²SCAN+rVV10": 5.11, "HSE06-D3(BJ)": 5.97}, "dipole_e_Å": 0.01}], "notes_on_the_results": {"doubts": ["Intermediate 1 lies 0.67 eV above the path's start. No path up to it was converged, so a higher saddle may lie there.", "At saddle 2 none of the step's own bonds is clearly forming or breaking: each is either well beyond a bond's length or little changed by the unstable mode, in which O80 moves most. So it's either a very loose saddle or that of another motion on the way, such as a group's turning. Values that rest on it are this path's, and a better path may lie lower."]}}], "other_sorts_that_were_searched": [{"sort": "condensation of its N–H with the face's O–H group", "equation": "OH* + SiMe₃(NHSiMe₃) → hmds* + H₂O", "outcome": "The potential ranked it behind those above, so DFT didn't follow it."}], "rates": {"about": "Rates are by transition-state theory, from each named method's energies on r²SCAN+rVV10's structures, with a value for each temperature. The spread is the range of the methods' logarithms. rev-vdW-DF2 and optB88-vdW are close kin, so their agreement shows little. Gases are ideal, with their translation, rigid rotation, symmetry number and spin. Calculated vibrations are r²SCAN+rVV10's harmonic ones, of the whole molecule and of the surface's light atoms that it engages. A small imaginary one counts as real, and any under 50 cm⁻¹ is raised to that. Estimated vibrations come from a rule of ours, which turns a gas's rigid motions into soft vibrations and is fitted to calculated ones, so their prefactors are only typical ones. On 919 calculated states, most of them outside that fit, it misses the free energy's thermal part by 12% on average (about 13-fold in a rate at 280 °C), and by far more with bulky ligands, so it's shifted to match a like calculated state where there is one. Every site is taken to cover 0.2 nm², to match the calculated one, to ignore its neighbours and to trap each molecule that strikes it while it's empty. Desorption follows from that by detailed balance. “At once” marks a constant over kT/h, about 10¹³ s⁻¹, where this theory fails and no spread is given. A reaction's rate is how fast an unreacted site is converted for good, if that were its only reaction. A product can fall back until its by-product leaves, or until a further step uses it up, which is assumed to take a second. Only the time that a site spends unreacted is counted, so a rate can exceed that step's. The rate includes the wait for a molecule, so it can't exceed the collisions, and methods that all reach that limit may still differ on the barrier. Tunnelling, other conformers and a weakly bound molecule's free gliding are left out, so the spread isn't the whole error. These are single steps on an ideal face, and not rates of growth.", "celsius": [150, 250, 350, 450], "gas_pressure_Pa": 10, "log10_collisions_with_a_site_per_second": [4.3, 4.3, 4.2, 4.2], "the_whole_molecule": {"vibrations": "calculated", "entropy_of_adsorption_J_per_mol_K_at_250_C_and_1_bar": -206, "desorption": {"log10_prefactor_per_second_at_250_C": 18.8, "arrhenius_activation_energy_eV_at_250_C": {"r²SCAN+rVV10": 0.88, "rev-vdW-DF2": 0.85, "optB88-vdW": 1.15, "HSE06-D3(BJ)": 1.04, "ωB97M-V": 0.9}, "log10_rate_constant_per_second": {"r²SCAN+rVV10": [8.3, 10.4, 11.7, 12.7], "rev-vdW-DF2": [8.6, 10.6, 11.9, 12.8], "optB88-vdW": [5.1, 7.7, 9.5, 10.8], "HSE06-D3(BJ)": [6.4, 8.8, 10.4, 11.5], "ωB97M-V": [8.0, 10.1, 11.5, 12.5], "spread": [3.5, 2.9, 2.4, 2.0]}}, "log10_share_of_sites_taken_if_it_did_not_react": {"r²SCAN+rVV10": [-4.0, -6.1, -7.5, -8.5], "rev-vdW-DF2": [-4.3, -6.3, -7.7, -8.6], "optB88-vdW": [-0.9, -3.5, -5.3, -6.6], "HSE06-D3(BJ)": [-2.1, -4.5, -6.2, -7.3], "ωB97M-V": [-3.7, -5.8, -7.3, -8.3], "spread": [3.4, 2.8, 2.4, 2.0]}}, "reactions": [{"equation": "O–H* + SiMe₃(NHSiMe₃) → O–SiMe₃* + SiMe₃(NH₂)", "vibrations": "calculated", "over_its_transition_state_from_the_bound_molecule": {"log10_prefactor_per_second_at_250_C": 11.6, "arrhenius_activation_energy_eV_at_250_C": {"r²SCAN+rVV10": 0.86, "rev-vdW-DF2": 0.79, "optB88-vdW": 0.78, "HSE06-D3(BJ)": 0.88, "ωB97M-V": 0.81}, "log10_rate_constant_per_second": {"r²SCAN+rVV10": [1.4, 3.3, 4.7, 5.6], "rev-vdW-DF2": [2.2, 4.0, 5.2, 6.1], "optB88-vdW": [2.3, 4.1, 5.3, 6.2], "HSE06-D3(BJ)": [1.1, 3.1, 4.5, 5.4], "ωB97M-V": [1.9, 3.7, 5.0, 5.9], "spread": [1.2, 1.0, 0.8, 0.8]}}, "log10_reverse_rate_constant_per_second": {"r²SCAN+rVV10": [-2.8, -0.3, 1.5, 2.7], "rev-vdW-DF2": [-1.2, 1.1, 2.6, 3.7], "optB88-vdW": [-1.6, 0.7, 2.3, 3.4], "HSE06-D3(BJ)": [-3.2, -0.5, 1.2, 2.5], "ωB97M-V": [-2.9, -0.4, 1.4, 2.6], "spread": [2.0, 1.6, 1.4, 1.2]}, "desorption_of_its_by_product": {"log10_rate_constant_per_second": {"r²SCAN+rVV10": ["at once", "at once", "at once", "at once"], "rev-vdW-DF2": ["at once", "at once", "at once", "at once"], "optB88-vdW": [11.7, 12.8, "at once", "at once"], "HSE06-D3(BJ)": [12.3, "at once", "at once", "at once"], "ωB97M-V": [12.8, "at once", "at once", "at once"]}}, "log10_chance_that_a_colliding_molecule_reacts_before_it_leaves": {"r²SCAN+rVV10": [-6.9, -7.0, -7.0, -7.0], "rev-vdW-DF2": [-6.4, -6.6, -6.7, -6.7], "optB88-vdW": [-2.8, -3.6, -4.2, -4.6], "HSE06-D3(BJ)": [-5.3, -5.7, -5.9, -6.1], "ωB97M-V": [-6.1, -6.4, -6.5, -6.6], "spread": [4.1, 3.4, 2.8, 2.4]}, "log10_rate_per_site_per_second_if_it_were_the_only_reaction": {"r²SCAN+rVV10": [-2.6, -2.8, -2.8, -2.9], "rev-vdW-DF2": [-2.1, -2.3, -2.5, -2.6], "optB88-vdW": [1.5, 0.6, 0.0, -0.4], "HSE06-D3(BJ)": [-1.0, -1.4, -1.7, -1.9], "ωB97M-V": [-1.8, -2.1, -2.3, -2.4], "spread": [4.1, 3.4, 2.8, 2.5]}}, {"equation": "SiMe₃(NHSiMe₃) → hmds* + H*, by N–H scission, opening one of the face's Si–O bonds", "note": "By r²SCAN+rVV10 at 150 °C its product mostly falls back, so its rate rests on the assumed further step, and would be higher if that is quicker.", "vibrations": "calculated and estimated", "over_its_transition_state_from_the_bound_molecule": {"log10_prefactor_per_second_at_250_C": 11.6, "log10_rate_constant_per_second": {"r²SCAN+rVV10": [-12.9, -8.2, -5.1, -2.8], "rev-vdW-DF2": [-13.2, -8.4, -5.2, -2.9], "optB88-vdW": [-13.4, -8.6, -5.4, -3.0], "HSE06-D3(BJ)": [-13.2, -8.5, -5.2, -2.9], "ωB97M-V": [-12.3, -7.8, -4.7, -2.4], "spread": [1.1, 0.8, 0.7, 0.6]}}, "log10_rate_per_site_per_second_if_it_were_the_only_reaction": {"r²SCAN+rVV10": [-29.0, -26.5, -24.9, -23.7], "rev-vdW-DF2": [-29.6, -27.1, -25.3, -24.1], "optB88-vdW": [-26.4, -24.4, -23.1, -22.1], "HSE06-D3(BJ)": [-27.3, -25.1, -23.7, -22.7], "ωB97M-V": [-27.9, -25.7, -24.2, -23.1], "spread": [3.2, 2.7, 2.2, 2.0]}}]}, "run_times": ["placing of the adsorbate's starts, by geometry alone: 4 s on 4 vCPUs (AMD EPYC).", "relaxations with a learned potential, and not DFT, 2 runs (137 atoms): 2 to 57 s each on one shared H100.", "anneals by molecular dynamics, and relaxations with a learned potential, and not DFT, 3 runs (121 to 137 atoms): 35 to 48 s each on one shared H100.", "search for poses with the learned potential PET-MAD-S 1.6.0 and D3 (137 atoms): 1,233 s on 16 vCPUs (Intel Xeon).", "r²SCAN+rVV10 relaxation, with the learned potential PET-MAD choosing the steps, 13 runs (109 to 137 atoms): 40 to 79 s each on 16 vCPUs (AMD EPYC, Intel Xeon).", "r²SCAN+rVV10 single point, with a search for lower electronic states, 18 runs (109 to 137 atoms): 47 to 89 s each on 16 vCPUs (AMD EPYC, Intel Xeon).", "r²SCAN+rVV10 relaxation of a molecule in the DFT code, with the learned potential PET-MAD choosing the steps, 2 runs (16 to 28 atoms): 34 to 44 s each on 8 vCPUs (AMD EPYC).", "r²SCAN+rVV10 single point of a molecule in the DFT code, with a search for lower electronic states, 2 runs (16 to 28 atoms): 26 to 39 s each on 8 vCPUs (AMD EPYC).", "search for the step's paths with the learned potential PET-MAD and D3(BJ), 3 runs (137 atoms): 2,237 to 6,888 s each on 16 vCPUs (AMD EPYC).", "first guesses at the step's saddles with the learned potential PET-MAD and D3(BJ), 3 runs (137 atoms): 319 to 657 s each on 16 vCPUs (AMD EPYC).", "searches for saddles and their ends with a learned potential, and not DFT, 9 runs (137 atoms): 28 to 209 s each on one shared H100.", "turning groups about their bonds, with no energies, 3 runs: 3 s each on 4 vCPUs (AMD EPYC).", "checks of the proposed structures with the learned potential PET-MAD and D3(BJ), 3 runs (137 atoms): 158 to 311 s each on 8 vCPUs (AMD EPYC).", "r²SCAN+rVV10 search for saddles and their ends in the DFT code, with the learned potential PET-MAD choosing the steps, 3 runs (137 atoms): 236 to 1,815 s each on 16 vCPUs (AMD EPYC).", "rev-vdW-DF2 single point of a molecule in the DFT code, with a search for lower electronic states, 2 runs (16 to 28 atoms): 23 to 32 s each on 8 vCPUs (AMD EPYC).", "optB88-vdW single point of a molecule in the DFT code, with a search for lower electronic states, 2 runs (16 to 28 atoms): 21 to 28 s each on 8 vCPUs (AMD EPYC).", "HSE06-D3(BJ) single point of a molecule in the DFT code, with a search for lower electronic states (28 atoms): 11 s on one H200.", "ωB97M-V single point of a molecule in the DFT code, with a search for lower electronic states (28 atoms): 21 s on one H200.", "HSE06-D3(BJ) single point of a molecule in the DFT code, with a search for lower electronic states (16 atoms): 29 s on 8 vCPUs (AMD EPYC).", "ωB97M-V single point of a molecule in the DFT code, with a search for lower electronic states (16 atoms): 70 s on 8 vCPUs (AMD EPYC).", "rev-vdW-DF2 single point, with a search for lower electronic states, 2 runs (109 to 137 atoms): 34 to 53 s each on 16 vCPUs (AMD EPYC).", "optB88-vdW single point, with a search for lower electronic states, 2 runs (109 to 137 atoms): 43 to 59 s each on 16 vCPUs (AMD EPYC).", "HSE06-D3(BJ) single point, with a search for lower electronic states, 2 runs (109 to 137 atoms): 13 to 16 s each on one H200.", "ωB97M-V single point, with a search for lower electronic states, 2 runs (109 to 137 atoms): 32 to 34 s each on one H200.", "rev-vdW-DF2 single points on 4 structures in the DFT code, with a search for lower electronic states, 2 runs (137 atoms): 167 to 177 s each on 16 vCPUs (AMD EPYC).", "optB88-vdW single points on 4 structures in the DFT code, with a search for lower electronic states, 2 runs (137 atoms): 150 to 188 s each on 16 vCPUs (AMD EPYC).", "HSE06-D3(BJ) single points on 4 structures in the DFT code, with a search for lower electronic states, 2 runs (137 atoms): 70 to 87 s each on one H200.", "ωB97M-V single points on 4 structures in the DFT code, with a search for lower electronic states, 2 runs (137 atoms): 120 to 136 s each on one H200.", "r²SCAN+rVV10 force constants by finite differences in the DFT code, 12 runs (109 to 137 atoms): 55 to 1,067 s each on 16 vCPUs (AMD EPYC, Intel Xeon).", "r²SCAN+rVV10 force constants by finite differences in the DFT code, 2 runs (16 to 28 atoms): 526 to 1,440 s each on 8 vCPUs (AMD EPYC)."]}